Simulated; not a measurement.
{"formula": "AgSe6Br2", "space_group": "P-1", "property": "relaxed structure and formation energy", "method": {"name": "r²SCAN+rVV10", "program": "dft", "known_error": "On layered crystals in our tests, it missed measured formation enthalpies by 0.08 eV per atom and volumes by 1.9% on average. Its competing phases and elements may have used any of our builds. Put on one zero, their energies agreed within 0.13 meV per atom in nine of ten, but about one magnetic run in fifty ended in another state."}, "notes": ["A learned potential took the relaxation's first steps, and DFT finished it. No distortion of lower symmetry was looked for, except any that an order of spins or orbitals brings, so the crystal may be unstable against one.", "The hull is built from a list of measured and predicted phases of these elements, in the same method. Most of those were relaxed by a learned potential and then loosely by DFT, which in a few left the potential's cell as it was.", "In our tests the cohesive energies of 22 transition metals missed by 0.4 eV per atom on average, and a compound carries its elements' errors in proportion.", "A label such as Se1 counts that element's sites, in the structure's order.", "The formation energy is relative to fcc Ag, trigonal Se and solid Br₂.", "Our list of phases has no other structure of this formula, so none was compared."], "caution": "Some of these results are doubtful; see the notes after them.", "values": {"formation_energy_eV_per_atom": -0.104, "energy_above_hull_meV_per_atom": 15, "cohesive_energy_eV_per_atom": 2.59, "band_gap_eV": 0.0, "states_at_fermi_level_per_eV_per_atom": 0.14, "unenhanced_sommerfeld_coefficient_mJ_per_K2_per_mol_of_atoms": 0.33, "density_g_per_cm3": 5.13, "volume_Å3_per_atom": 26.66, "magnetic_order": "antiferromagnetic", "kind_of_order_is_decided_in_this_method": true, "net_moment_μB_per_formula_unit": 0.0, "dimensions_of_bonding": 2, "is_polar": false, "nearest_neighbours_Å": {"Se–Se": 2.36, "Ag–Se": 2.61, "Ag–Br": 2.65}, "neighbours": {"Ag": "2 Se at 2.61 Å and 4 Br (2 at 2.65 and 2 at 3.08 Å) [AgSe₂Br₄ octahedron, uneven bonds, angles 83 to 97°]", "Se1": "2 Se at 2.36 and 2.38 Å (96° apart)", "Se2": "2 Se at 2.36 and 2.38 Å (96° apart)", "Se3": "2 Se at 2.38 Å and 1 Ag at 2.61 Å", "Br": "2 Ag at 2.65 and 3.08 Å (94° apart)"}, "lowest_mixture_of_other_formulas": [{"formula": "Se", "share_of_atoms": 0.644}, {"formula": "Ag5Br6", "space_group": "C2/m", "share_of_atoms": 0.244, "formation_energy_eV_per_atom": -0.418, "structure_is_from": "Alexandria"}, {"formula": "SeBr4", "space_group": "C2/c", "share_of_atoms": 0.111, "formation_energy_eV_per_atom": -0.154, "structure_is_by_analogy": true}], "energy_above_that_mixture_meV_per_atom": 15}, "structure": {"cell": {"a": 4.192, "b": 7.777, "c": 7.995, "alpha": 68.14, "beta": 91.05, "gamma": 83.61}, "sites": [["Ag", "1a", 0, 0, 0], ["Se", "2i", 0.0985, 0.5194, 0.7675], ["Se", "2i", 0.146, 0.2221, 0.4826], ["Se", "2i", 0.1594, 0.7089, 0.2973], ["Br", "2i", 0.4589, 0.841, 0.8606]], "relaxed_in": "r²SCAN+rVV10", "before_relaxation": {"source": "a calculated one, made by putting other elements into a structure from the Materials Project or the Crystallography Open Database and relaxing it with the learned potential PET-OMat", "space_group": "P-1", "cell": {"a": 4.528, "b": 7.912, "c": 8.028, "alpha": 69.6, "beta": 87.22, "gamma": 84.34}, "sites": [["Ag", "1a", 0, 0, 0], ["Se", "2i", 0.063, 0.5278, 0.7596], ["Se", "2i", 0.1459, 0.2283, 0.4819], ["Se", "2i", 0.1584, 0.7157, 0.2854], ["Br", "2i", 0.4375, 0.8592, 0.8433]]}}, "notes_on_the_results": {"notes": ["The states at the Fermi level are averaged over about 0.1 eV. Its bands overlap so little that this average may be what gives it most of them, so they and the Sommerfeld coefficient are only rough.", "Through its 2 Se and 4 Br, Ag shares edges with 2 Ag.", "The strongest bonds, judged by their lengths, form layers, and the shortest contact between those is Se–Br at 3.36 Å.", "The relaxed crystal is itself among the listed phases, one from OQMD.", "Only some starts reach its moments, and DFT often gives such a metal moments that the real one lacks, so this one's may not be real.", "Any gap is under 0.05 eV, as the valence and conduction bands touch or nearly do. They are at most 0.03 eV apart.", "Its bands, in r²SCAN+rVV10, touch or overlap only slightly, and that functional can close a real gap."]}, "run_times": {"relaxation_and_ground_state": ["r²SCAN+rVV10 single point, 19 runs: from 7 s (9 atoms, 128 k-points, spin-polarised, light settings) to 44 s (18 atoms, 64 k-points, spin-polarised, light settings) on 16 vCPUs, summing to 6.8 min.", "r²SCAN+rVV10 relaxation, 6 runs: from 30 s (9 atoms, 180 k-points, 7 steps) to 5.4 min (18 atoms, 108 k-points, spin-polarised, 9 steps) on 16 vCPUs, summing to 13 min.", "r²SCAN+rVV10 single point with band energies, 3 runs (18 atoms, 210 k-points, spin-polarised): from 85 s (bands at 45 k-points) to 2.2 min (bands at 258 k-points) on 16 vCPUs (Intel Xeon), summing to 5.2 min.", "Together these used 6.7 vCPU-hours."]}}